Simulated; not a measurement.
{"series": "on amorphous SiO₂ with 4.1 OH per nm²: first SiH₂L₂ binds at O–H and loses L as HL; and in this step H₂O replaces the grafted group's L with OH, releasing HL", "what_changes": "the ligand L", "about": "These values are gathered from the members' own records, and the series may have further members that aren't given here. A pair of members is compared in the methods that have both. The methods disagree on it if two put it in opposite orders, each by more than any stated margin, and it's otherwise too close to tell if one is within that margin. Signs are counted likewise. A percentage is null where the mean size is within the margin. Agreement between methods doesn't show that they're right.", "quantities": [{"quantity": "the barrier from the lowest earlier minimum on the surface to the saddle, in eV", "methods_and_checks": ["Plane-wave PAW DFT on slabs in VASP 6.6.1, with no zero-point terms. A learned potential proposed the structures, r²SCAN+rVV10 converged them, and any other method is a single point on those. This sort of step missed our check against measurements. Against 4 measured apparent activation energies, of silanes with silica's OH and of water with Al–CH₃, with zero-point terms added, r²SCAN+rVV10 was off by 0.27 eV on average (31% of their mean size), and too low in 2. On the same structures the error was 0.26 eV (30%) in HSE06-D3(BJ), 0.28 eV (33%) in rev-vdW-DF2, 0.48 eV (56%) in RPBE. Of 5 differences over 0.3 eV between those cases, r²SCAN+rVV10 had the right sign in 3, and was off by 0.45 eV (55%) on average. One reference was measured in supercritical CO₂, and one is our slope through two measured rates. No barrier of a metal precursor, or on a nitride, was checked. As a rough test of energies, one molecule's ligand exchanges in r²SCAN+rVV10 released this share of a whole cycle's measured heat, which includes the film's condensation: 72% for Al₂O₃. These checks, and any counts of repeated searches, are from calculations in our DFT code, another code. On our DFT code's structures for 81 cases, VASP's barriers and energies differed from that code's by a mean 0.016 eV in r²SCAN+rVV10 (1.4% of their mean size), by 0.009 eV or less in HSE06-D3(BJ) and RPBE (under 1%), and by 0.031 eV in rev-vdW-DF2 (3%). In the 38 quickest of 64 cases that were repeated whole, r²SCAN+rVV10's values differed by a median 0.013 eV (1%). But three of those searches ended with another path or site, and had values up to fourfold, or 1.5 eV, apart. RPBE has no dispersion term, so can put a state that dispersion binds, as it does a large adsorbed molecule, far too high. The methods' agreement is therefore also counted without it. A value “on a cluster” is a hybrid's on the slab, corrected to the named method on a cluster that is cut from it, and so isn't independent of that hybrid's."], "members": [{"member": "NMe₂", "note": "It lies at whichever site of one amorphous patch its own search chose, so a difference from another member can be that of their sites.", "r²SCAN+rVV10": 0.3, "CCSD(T) on a cluster": 0.4, "HSE06-D3(BJ)": 0.43, "rev-vdW-DF2": 0.32, "RPBE": 0.38, "ωB97M-V on a cluster": 0.39}, {"member": "SiH₃", "note": "It lies at whichever site of one amorphous patch its own search chose, so a difference from another member can be that of their sites.", "r²SCAN+rVV10": 1.63, "CCSD(T) on a cluster": 1.87, "HSE06-D3(BJ)": 1.69, "rev-vdW-DF2": 1.63, "RPBE": 1.61, "ωB97M-V on a cluster": 1.74}], "agreement": {"margin": 0.03, "all methods but CCSD(T) on a cluster and RPBE and ωB97M-V on a cluster": {"on_each_member's_sign": {"agree": 2, "disagree": 0}, "on_each_pair's_order": {"agree": 1, "disagree": 0}}, "all methods": {"on_each_member's_sign": {"agree": 2, "disagree": 0}, "on_each_pair's_order": {"agree": 1, "disagree": 0}}, "HSE06-D3(BJ) against r²SCAN+rVV10": {"on_each_member's_sign": {"agree": 2, "disagree": 0}, "on_each_pair's_order": {"agree": 1, "disagree": 0}, "mean_difference": 0.095, "mean_absolute_difference_as_percent_of_the_mean_size": 9.8, "mean_absolute_difference_in_changes_between_members_as_percent_of_their_mean_size": 5.3}, "rev-vdW-DF2 against r²SCAN+rVV10": {"on_each_member's_sign": {"agree": 2, "disagree": 0}, "on_each_pair's_order": {"agree": 1, "disagree": 0}, "mean_difference": 0.01, "mean_absolute_difference_as_percent_of_the_mean_size": 1.0, "mean_absolute_difference_in_changes_between_members_as_percent_of_their_mean_size": 1.5}, "CCSD(T) on a cluster against r²SCAN+rVV10": {"on_each_member's_sign": {"agree": 2, "disagree": 0}, "on_each_pair's_order": {"agree": 1, "disagree": 0}, "mean_difference": 0.17, "mean_absolute_difference_as_percent_of_the_mean_size": 17.6, "mean_absolute_difference_in_changes_between_members_as_percent_of_their_mean_size": 10.5}, "RPBE against r²SCAN+rVV10": {"on_each_member's_sign": {"agree": 2, "disagree": 0}, "on_each_pair's_order": {"agree": 1, "disagree": 0}, "mean_difference": 0.03, "mean_absolute_difference_as_percent_of_the_mean_size": 5.2, "mean_absolute_difference_in_changes_between_members_as_percent_of_their_mean_size": 7.5}, "ωB97M-V on a cluster against r²SCAN+rVV10": {"on_each_member's_sign": {"agree": 2, "disagree": 0}, "on_each_pair's_order": {"agree": 1, "disagree": 0}, "mean_difference": 0.1, "mean_absolute_difference_as_percent_of_the_mean_size": 10.4, "mean_absolute_difference_in_changes_between_members_as_percent_of_their_mean_size": 1.5}}}, {"quantity": "the largest rise on the whole way from the reactants to the products, any desorption included, in eV", "methods_and_checks": ["Plane-wave PAW DFT on slabs in VASP 6.6.1, with no zero-point terms. A learned potential proposed the structures, r²SCAN+rVV10 converged them, and any other method is a single point on those. This sort of step missed our check against measurements. Against 4 measured apparent activation energies, of silanes with silica's OH and of water with Al–CH₃, with zero-point terms added, r²SCAN+rVV10 was off by 0.27 eV on average (31% of their mean size), and too low in 2. On the same structures the error was 0.26 eV (30%) in HSE06-D3(BJ), 0.28 eV (33%) in rev-vdW-DF2, 0.48 eV (56%) in RPBE. Of 5 differences over 0.3 eV between those cases, r²SCAN+rVV10 had the right sign in 3, and was off by 0.45 eV (55%) on average. One reference was measured in supercritical CO₂, and one is our slope through two measured rates. No barrier of a metal precursor, or on a nitride, was checked. As a rough test of energies, one molecule's ligand exchanges in r²SCAN+rVV10 released this share of a whole cycle's measured heat, which includes the film's condensation: 72% for Al₂O₃. These checks, and any counts of repeated searches, are from calculations in our DFT code, another code. On our DFT code's structures for 81 cases, VASP's barriers and energies differed from that code's by a mean 0.016 eV in r²SCAN+rVV10 (1.4% of their mean size), by 0.009 eV or less in HSE06-D3(BJ) and RPBE (under 1%), and by 0.031 eV in rev-vdW-DF2 (3%). In the 38 quickest of 64 cases that were repeated whole, r²SCAN+rVV10's values differed by a median 0.013 eV (1%). But three of those searches ended with another path or site, and had values up to fourfold, or 1.5 eV, apart. RPBE has no dispersion term, so can put a state that dispersion binds, as it does a large adsorbed molecule, far too high. The methods' agreement is therefore also counted without it. A value “on a cluster” is a hybrid's on the slab, corrected to the named method on a cluster that is cut from it, and so isn't independent of that hybrid's."], "members": [{"member": "NMe₂", "note": "It lies at whichever site of one amorphous patch its own search chose, so a difference from another member can be that of their sites.", "r²SCAN+rVV10": 0.57, "CCSD(T) on a cluster": 0.54, "HSE06-D3(BJ)": 0.52, "rev-vdW-DF2": 0.5, "RPBE": 0.38, "ωB97M-V on a cluster": 0.55}, {"member": "SiH₃", "note": "It lies at whichever site of one amorphous patch its own search chose, so a difference from another member can be that of their sites.", "r²SCAN+rVV10": 1.63, "CCSD(T) on a cluster": 1.87, "HSE06-D3(BJ)": 1.69, "rev-vdW-DF2": 1.63, "RPBE": 1.61, "ωB97M-V on a cluster": 1.74}], "agreement": {"margin": 0.03, "all methods but CCSD(T) on a cluster and RPBE and ωB97M-V on a cluster": {"on_each_member's_sign": {"agree": 2, "disagree": 0}, "on_each_pair's_order": {"agree": 1, "disagree": 0}}, "all methods": {"on_each_member's_sign": {"agree": 2, "disagree": 0}, "on_each_pair's_order": {"agree": 1, "disagree": 0}}, "HSE06-D3(BJ) against r²SCAN+rVV10": {"on_each_member's_sign": {"agree": 2, "disagree": 0}, "on_each_pair's_order": {"agree": 1, "disagree": 0}, "mean_difference": 0.005, "mean_absolute_difference_as_percent_of_the_mean_size": 5.0, "mean_absolute_difference_in_changes_between_members_as_percent_of_their_mean_size": 10.4}, "rev-vdW-DF2 against r²SCAN+rVV10": {"on_each_member's_sign": {"agree": 2, "disagree": 0}, "on_each_pair's_order": {"agree": 1, "disagree": 0}, "mean_difference": -0.035, "mean_absolute_difference_as_percent_of_the_mean_size": 3.2, "mean_absolute_difference_in_changes_between_members_as_percent_of_their_mean_size": 6.6}, "CCSD(T) on a cluster against r²SCAN+rVV10": {"on_each_member's_sign": {"agree": 2, "disagree": 0}, "on_each_pair's_order": {"agree": 1, "disagree": 0}, "mean_difference": 0.105, "mean_absolute_difference_as_percent_of_the_mean_size": 12.3, "mean_absolute_difference_in_changes_between_members_as_percent_of_their_mean_size": 25.5}, "RPBE against r²SCAN+rVV10": {"on_each_member's_sign": {"agree": 2, "disagree": 0}, "on_each_pair's_order": {"agree": 1, "disagree": 0}, "mean_difference": -0.105, "mean_absolute_difference_as_percent_of_the_mean_size": 9.5, "mean_absolute_difference_in_changes_between_members_as_percent_of_their_mean_size": 16.0}, "ωB97M-V on a cluster against r²SCAN+rVV10": {"on_each_member's_sign": {"agree": 2, "disagree": 0}, "on_each_pair's_order": {"agree": 1, "disagree": 0}, "mean_difference": 0.045, "mean_absolute_difference_as_percent_of_the_mean_size": 5.9, "mean_absolute_difference_in_changes_between_members_as_percent_of_their_mean_size": 12.3}}}, {"quantity": "the saddle's energy from the gas, in eV", "methods_and_checks": ["Plane-wave PAW DFT on slabs in VASP 6.6.1, with no zero-point terms. A learned potential proposed the structures, r²SCAN+rVV10 converged them, and any other method is a single point on those. This sort of step missed our check against measurements. Against 4 measured apparent activation energies, of silanes with silica's OH and of water with Al–CH₃, with zero-point terms added, r²SCAN+rVV10 was off by 0.27 eV on average (31% of their mean size), and too low in 2. On the same structures the error was 0.26 eV (30%) in HSE06-D3(BJ), 0.28 eV (33%) in rev-vdW-DF2, 0.48 eV (56%) in RPBE. Of 5 differences over 0.3 eV between those cases, r²SCAN+rVV10 had the right sign in 3, and was off by 0.45 eV (55%) on average. One reference was measured in supercritical CO₂, and one is our slope through two measured rates. No barrier of a metal precursor, or on a nitride, was checked. As a rough test of energies, one molecule's ligand exchanges in r²SCAN+rVV10 released this share of a whole cycle's measured heat, which includes the film's condensation: 72% for Al₂O₃. These checks, and any counts of repeated searches, are from calculations in our DFT code, another code. On our DFT code's structures for 81 cases, VASP's barriers and energies differed from that code's by a mean 0.016 eV in r²SCAN+rVV10 (1.4% of their mean size), by 0.009 eV or less in HSE06-D3(BJ) and RPBE (under 1%), and by 0.031 eV in rev-vdW-DF2 (3%). In the 38 quickest of 64 cases that were repeated whole, r²SCAN+rVV10's values differed by a median 0.013 eV (1%). But three of those searches ended with another path or site, and had values up to fourfold, or 1.5 eV, apart. RPBE has no dispersion term, so can put a state that dispersion binds, as it does a large adsorbed molecule, far too high. The methods' agreement is therefore also counted without it. A value “on a cluster” is a hybrid's on the slab, corrected to the named method on a cluster that is cut from it, and so isn't independent of that hybrid's."], "members": [{"member": "NMe₂", "note": "It lies at whichever site of one amorphous patch its own search chose, so a difference from another member can be that of their sites.", "r²SCAN+rVV10": -0.26, "CCSD(T) on a cluster": -0.11, "HSE06-D3(BJ)": -0.12, "rev-vdW-DF2": -0.19, "RPBE": 0.22, "ωB97M-V on a cluster": -0.14}, {"member": "SiH₃", "note": "It lies at whichever site of one amorphous patch its own search chose, so a difference from another member can be that of their sites.", "r²SCAN+rVV10": 0.94, "CCSD(T) on a cluster": 1.28, "HSE06-D3(BJ)": 1.09, "rev-vdW-DF2": 0.99, "RPBE": 1.35, "ωB97M-V on a cluster": 1.14}], "agreement": {"margin": 0.03, "all methods but CCSD(T) on a cluster and RPBE and ωB97M-V on a cluster": {"on_each_member's_sign": {"agree": 2, "disagree": 0}, "on_each_pair's_order": {"agree": 1, "disagree": 0}}, "all methods": {"on_each_member's_sign": {"agree": 1, "disagree": 1}, "on_each_pair's_order": {"agree": 1, "disagree": 0}}, "HSE06-D3(BJ) against r²SCAN+rVV10": {"on_each_member's_sign": {"agree": 2, "disagree": 0}, "on_each_pair's_order": {"agree": 1, "disagree": 0}, "mean_difference": 0.145, "mean_absolute_difference_as_percent_of_the_mean_size": 24.2, "mean_absolute_difference_in_changes_between_members_as_percent_of_their_mean_size": 0.8}, "rev-vdW-DF2 against r²SCAN+rVV10": {"on_each_member's_sign": {"agree": 2, "disagree": 0}, "on_each_pair's_order": {"agree": 1, "disagree": 0}, "mean_difference": 0.06, "mean_absolute_difference_as_percent_of_the_mean_size": 10.0, "mean_absolute_difference_in_changes_between_members_as_percent_of_their_mean_size": 1.7}, "CCSD(T) on a cluster against r²SCAN+rVV10": {"on_each_member's_sign": {"agree": 2, "disagree": 0}, "on_each_pair's_order": {"agree": 1, "disagree": 0}, "mean_difference": 0.245, "mean_absolute_difference_as_percent_of_the_mean_size": 40.8, "mean_absolute_difference_in_changes_between_members_as_percent_of_their_mean_size": 15.8}, "RPBE against r²SCAN+rVV10": {"on_each_member's_sign": {"agree": 1, "disagree": 1}, "on_each_pair's_order": {"agree": 1, "disagree": 0}, "mean_difference": 0.445, "mean_absolute_difference_as_percent_of_the_mean_size": 74.2, "mean_absolute_difference_in_changes_between_members_as_percent_of_their_mean_size": 5.8}, "ωB97M-V on a cluster against r²SCAN+rVV10": {"on_each_member's_sign": {"agree": 2, "disagree": 0}, "on_each_pair's_order": {"agree": 1, "disagree": 0}, "mean_difference": 0.16, "mean_absolute_difference_as_percent_of_the_mean_size": 26.7, "mean_absolute_difference_in_changes_between_members_as_percent_of_their_mean_size": 6.7}}}, {"quantity": "the adsorption energy, in eV", "methods_and_checks": ["Plane-wave PAW DFT on slabs in VASP 6.6.1, with no zero-point terms. A learned potential proposed the structures, r²SCAN+rVV10 converged them, and any other method is a single point on those. This sort of step missed our check against measurements. Against 4 measured apparent activation energies, of silanes with silica's OH and of water with Al–CH₃, with zero-point terms added, r²SCAN+rVV10 was off by 0.27 eV on average (31% of their mean size), and too low in 2. On the same structures the error was 0.26 eV (30%) in HSE06-D3(BJ), 0.28 eV (33%) in rev-vdW-DF2, 0.48 eV (56%) in RPBE. Of 5 differences over 0.3 eV between those cases, r²SCAN+rVV10 had the right sign in 3, and was off by 0.45 eV (55%) on average. One reference was measured in supercritical CO₂, and one is our slope through two measured rates. No barrier of a metal precursor, or on a nitride, was checked. As a rough test of energies, one molecule's ligand exchanges in r²SCAN+rVV10 released this share of a whole cycle's measured heat, which includes the film's condensation: 72% for Al₂O₃. These checks, and any counts of repeated searches, are from calculations in our DFT code, another code. On our DFT code's structures for 81 cases, VASP's barriers and energies differed from that code's by a mean 0.016 eV in r²SCAN+rVV10 (1.4% of their mean size), by 0.009 eV or less in HSE06-D3(BJ) and RPBE (under 1%), and by 0.031 eV in rev-vdW-DF2 (3%). In the 38 quickest of 64 cases that were repeated whole, r²SCAN+rVV10's values differed by a median 0.013 eV (1%). But three of those searches ended with another path or site, and had values up to fourfold, or 1.5 eV, apart. RPBE has no dispersion term, so can put a state that dispersion binds, as it does a large adsorbed molecule, far too high. The methods' agreement is therefore also counted without it. A value “on a cluster” is a hybrid's on the slab, corrected to the named method on a cluster that is cut from it, and so isn't independent of that hybrid's."], "members": [{"member": "NMe₂", "note": "It lies at whichever site of one amorphous patch its own search chose, so a difference from another member can be that of their sites.", "r²SCAN+rVV10": -0.56, "CCSD(T) on a cluster": -0.51, "HSE06-D3(BJ)": -0.55, "rev-vdW-DF2": -0.5, "RPBE": -0.16, "ωB97M-V on a cluster": -0.53}, {"member": "SiH₃", "note": "It lies at whichever site of one amorphous patch its own search chose, so a difference from another member can be that of their sites.", "r²SCAN+rVV10": -0.7, "CCSD(T) on a cluster": -0.59, "HSE06-D3(BJ)": -0.6, "rev-vdW-DF2": -0.64, "RPBE": -0.26, "ωB97M-V on a cluster": -0.6}], "agreement": {"margin": 0.03, "all methods but CCSD(T) on a cluster and RPBE and ωB97M-V on a cluster": {"on_each_member's_sign": {"agree": 2, "disagree": 0}, "on_each_pair's_order": {"agree": 1, "disagree": 0}}, "all methods": {"on_each_member's_sign": {"agree": 2, "disagree": 0}, "on_each_pair's_order": {"agree": 1, "disagree": 0}}, "HSE06-D3(BJ) against r²SCAN+rVV10": {"on_each_member's_sign": {"agree": 2, "disagree": 0}, "on_each_pair's_order": {"agree": 1, "disagree": 0}, "mean_difference": 0.055, "mean_absolute_difference_as_percent_of_the_mean_size": 8.7, "mean_absolute_difference_in_changes_between_members_as_percent_of_their_mean_size": 64.3}, "rev-vdW-DF2 against r²SCAN+rVV10": {"on_each_member's_sign": {"agree": 2, "disagree": 0}, "on_each_pair's_order": {"agree": 1, "disagree": 0}, "mean_difference": 0.06, "mean_absolute_difference_as_percent_of_the_mean_size": 9.5, "mean_absolute_difference_in_changes_between_members_as_percent_of_their_mean_size": 0.0}, "CCSD(T) on a cluster against r²SCAN+rVV10": {"on_each_member's_sign": {"agree": 2, "disagree": 0}, "on_each_pair's_order": {"agree": 1, "disagree": 0}, "mean_difference": 0.08, "mean_absolute_difference_as_percent_of_the_mean_size": 12.7, "mean_absolute_difference_in_changes_between_members_as_percent_of_their_mean_size": 42.9}, "RPBE against r²SCAN+rVV10": {"on_each_member's_sign": {"agree": 2, "disagree": 0}, "on_each_pair's_order": {"agree": 1, "disagree": 0}, "mean_difference": 0.42, "mean_absolute_difference_as_percent_of_the_mean_size": 66.7, "mean_absolute_difference_in_changes_between_members_as_percent_of_their_mean_size": 28.6}, "ωB97M-V on a cluster against r²SCAN+rVV10": {"on_each_member's_sign": {"agree": 2, "disagree": 0}, "on_each_pair's_order": {"agree": 1, "disagree": 0}, "mean_difference": 0.065, "mean_absolute_difference_as_percent_of_the_mean_size": 10.3, "mean_absolute_difference_in_changes_between_members_as_percent_of_their_mean_size": 50.0}}}, {"quantity": "the reaction energy, in eV", "methods_and_checks": ["Plane-wave PAW DFT on slabs in VASP 6.6.1, with no zero-point terms. A learned potential proposed the structures, r²SCAN+rVV10 converged them, and any other method is a single point on those. This sort of step missed our check against measurements. Against 4 measured apparent activation energies, of silanes with silica's OH and of water with Al–CH₃, with zero-point terms added, r²SCAN+rVV10 was off by 0.27 eV on average (31% of their mean size), and too low in 2. On the same structures the error was 0.26 eV (30%) in HSE06-D3(BJ), 0.28 eV (33%) in rev-vdW-DF2, 0.48 eV (56%) in RPBE. Of 5 differences over 0.3 eV between those cases, r²SCAN+rVV10 had the right sign in 3, and was off by 0.45 eV (55%) on average. One reference was measured in supercritical CO₂, and one is our slope through two measured rates. No barrier of a metal precursor, or on a nitride, was checked. As a rough test of energies, one molecule's ligand exchanges in r²SCAN+rVV10 released this share of a whole cycle's measured heat, which includes the film's condensation: 72% for Al₂O₃. These checks, and any counts of repeated searches, are from calculations in our DFT code, another code. On our DFT code's structures for 81 cases, VASP's barriers and energies differed from that code's by a mean 0.016 eV in r²SCAN+rVV10 (1.4% of their mean size), by 0.009 eV or less in HSE06-D3(BJ) and RPBE (under 1%), and by 0.031 eV in rev-vdW-DF2 (3%). In the 38 quickest of 64 cases that were repeated whole, r²SCAN+rVV10's values differed by a median 0.013 eV (1%). But three of those searches ended with another path or site, and had values up to fourfold, or 1.5 eV, apart. RPBE has no dispersion term, so can put a state that dispersion binds, as it does a large adsorbed molecule, far too high. The methods' agreement is therefore also counted without it. A value “on a cluster” is a hybrid's on the slab, corrected to the named method on a cluster that is cut from it, and so isn't independent of that hybrid's."], "members": [{"member": "NMe₂", "note": "It lies at whichever site of one amorphous patch its own search chose, so a difference from another member can be that of their sites.", "r²SCAN+rVV10": -0.33, "CCSD(T) on a cluster": -0.31, "HSE06-D3(BJ)": -0.28, "rev-vdW-DF2": -0.24, "RPBE": -0.59, "ωB97M-V on a cluster": -0.32}, {"member": "SiH₃", "note": "It lies at whichever site of one amorphous patch its own search chose, so a difference from another member can be that of their sites.", "r²SCAN+rVV10": -1.42, "HSE06-D3(BJ)": -1.18, "rev-vdW-DF2": -1.29, "RPBE": -1.18}], "agreement": {"margin": 0.03, "all methods but CCSD(T) on a cluster and RPBE and ωB97M-V on a cluster": {"on_each_member's_sign": {"agree": 2, "disagree": 0}, "on_each_pair's_order": {"agree": 1, "disagree": 0}}, "all methods": {"on_each_member's_sign": {"agree": 2, "disagree": 0}, "on_each_pair's_order": {"agree": 1, "disagree": 0}}, "HSE06-D3(BJ) against r²SCAN+rVV10": {"on_each_member's_sign": {"agree": 2, "disagree": 0}, "on_each_pair's_order": {"agree": 1, "disagree": 0}, "mean_difference": 0.145, "mean_absolute_difference_as_percent_of_the_mean_size": 16.6, "mean_absolute_difference_in_changes_between_members_as_percent_of_their_mean_size": 17.4}, "rev-vdW-DF2 against r²SCAN+rVV10": {"on_each_member's_sign": {"agree": 2, "disagree": 0}, "on_each_pair's_order": {"agree": 1, "disagree": 0}, "mean_difference": 0.11, "mean_absolute_difference_as_percent_of_the_mean_size": 12.6, "mean_absolute_difference_in_changes_between_members_as_percent_of_their_mean_size": 3.7}, "RPBE against r²SCAN+rVV10": {"on_each_member's_sign": {"agree": 2, "disagree": 0}, "on_each_pair's_order": {"agree": 1, "disagree": 0}, "mean_difference": -0.01, "mean_absolute_difference_as_percent_of_the_mean_size": 28.6, "mean_absolute_difference_in_changes_between_members_as_percent_of_their_mean_size": 45.9}}}]}